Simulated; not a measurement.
{"material": "amorphous InGaZnO₄", "defect": "Mg in place of Zn", "method": "These results are calculated by density functional theory, in the hybrid HSE06 unless a key names another functional. The film is modelled by 6 periodic cells, with no surface, which were chosen from 8 for a low energy and a wide gap. First the learned potential PET-MAD-S 1.6 quenched them from the melt at about 60 K/ps, with springs to keep hot anions from pairing. r²SCAN then aged each by keeping whichever of over 100 local disturbances lowered it, and r²SCAN+rVV10 relaxed it to zero stress. Plain r²SCAN then relaxed its atoms once more. Each site is a random Zn atom of a cell. The film only relaxes about the defect, and isn't melted or annealed with it, so an impurity that was there during growth may be bonded otherwise. Our plane-wave PAW DFT code relaxed each charge at fixed volume and spin, first in r²SCAN (500 eV) from distorted starts and from the neighbouring charges' structures, and then in HSE06 (450 eV) from the best of those, at the k-point (¼, ¼, ¼), with Γ too for the band edges. Spin–orbit coupling and zero-point motion are left out. Charged cells have Kumagai and Oba's correction, and vertical levels that of Gake et al., both in our own code, with the film's dielectric constants from perturbation theory in r²SCAN, at Γ in one to three of its cells.", "known_error": "In our tests, mostly on vacancies, H and main-group guests in oxides and nitrides, a site's thermodynamic level in HSE06 moved by 0.05 eV in VASP at the same structures (root mean square), by 0.2 in a cell four times as large, and by 0.2 with 60% more starts, which moved a mean of six sites by 0.1. Most hardly moved, and a few by 1 eV or more. Those starts moved HSE06's vertical levels by 0.4 eV, and formation energies in both HSE06 and r²SCAN by 0.2, apart from two sites in Si₃N₄. Where we compared them, HSE06's gaps of such cells lay from about 1.5 eV under measured ones (SiO₂ and AlN) to about 1 over (Nb₂O₅), so whether a level near an edge is in a real film's gap isn't settled.", "check_against_measurements": "In HSE06, eleven vertical levels in amorphous oxides were 0.9 eV from measured absorption, photoemission and detrapping energies (root mean square), which misses our bar of 0.6, though an absorption also has the attraction that these leave out. The error in a change was 1.2 eV, against 2.1 for predicting none. HSE06's thermodynamic levels in two silicate glasses failed against redox potentials in melts: under 80% of pairs were in order, and changes were worse than predicting none. A melt compensates each charge and these cells don't, and the errors follow the defect's charge, by about 1 eV for each unit.", "definitions": "A level is the Fermi level at which two relaxed charges are equal in energy, whatever barrier lies between them. A vertical level keeps the atoms of its first charge, and has no attraction between electron and hole. Each method's edges are its own highest filled and lowest empty levels of the same cell with nothing added. They can be tail states, and they and the film's own traps can lie on the miscoordinated atoms that a fast quench leaves. U is the level at which a charge gains an electron less that at which it loses one. It is given only at sites where every carrier is on or beside the defect, and the spin on the Mg changes in both steps with no bond between anions made or broken, so its mean needn't be the difference of the mean levels. A carrier counts as spread if under about half of it lies in a sphere of 15 atoms' volume. So small a cell can't hold a shallow, hydrogen-like state. A state with no unpaired electron is spin-restricted. Each method has its own state of each charge, which is the lowest that it found, except that one with a spread carrier has to be 0.7 eV lower to count, and one with a carrier trapped elsewhere 0.5 eV. Charges that weren't tried can be lower, as the film itself can trap further carriers. A bond is any contact within 0.45 Å of the covalent radii's sum that no third atom bridges at over 80°. Formation energies have the Fermi level at the method's own valence edge, and exchange atoms with hcp Mg and hcp Zn. They leave out what the glass itself gained, where undoing the defect shows a gain. If the Mg held all the change, its formal valence would be the charge plus 2. An atom's spin or share is that in its Voronoi cell.", "charges_tried": ["+1", "0", "−1"], "site": "1 of 6", "place_angstrom": [10.29, 5.62, 5.32], "bonds_of_the_Zn_that_was_there_in_r2scan": "O at 1.97, O at 1.97, O at 1.99, O at 2.03 Å", "the_host_cells_atoms_by_number_of_bonds_in_r2scan": {"Ga": {"4": 6, "5": 8, "6": 1}, "In": {"5": 6, "6": 9}, "O": {"2": 1, "3": 20, "4": 38, "5": 1}, "Zn": {"4": 11, "5": 3, "6": 1}}, "structure_before_relaxing_made_from_the_r2scan_host": {"lattice_angstrom": [[10.942, -0.154, -0.306], [-0.154, 10.827, 0.158], [-0.302, 0.157, 10.75]], "positions_angstrom": {"Ga1": [3.92, 10.62, 8.98], "Ga2": [4.67, 2.75, 1.48], "Ga3": [8.18, 0.43, 5.32], "Ga4": [5.01, 9.77, 6.33], "Ga5": [0.41, 10.18, 9.8], "Ga6": [4.98, 7.7, 8.51], "Ga7": [7.88, 6.59, 10.1], "Ga8": [2.89, 10.76, 1.01], "Ga9": [5.82, 5.01, 3.67], "Ga10": [0.45, 5.38, 10.34], "Ga11": [8.26, 3.6, 6.56], "Ga12": [8.92, 6.56, 2.73], "Ga13": [6.26, 7.88, 3.9], "Ga14": [7.44, 6.81, 6.64], "Ga15": [8.37, 9.06, 1.46], "In16": [-0.2, 1.94, 5.29], "In17": [5.55, 2.37, 5.08], "In18": [5.66, 10.84, 2.97], "In19": [5.35, 5.43, 0.11], "In20": [1.69, 7.91, 7.05], "In21": [1.86, 0.28, 6.72], "In22": [2.35, 1.67, 3.27], "In23": [3.07, 6.03, 2.58], "In24": [0.12, 4.09, 2.6], "In25": [2.75, 7.51, -0.29], "In26": [2.45, 4.02, 5.53], "In27": [0.57, 8.9, 2.4], "In28": [7.82, 9.44, 8.82], "In29": [8.68, 3.73, 10.2], "In30": [10.15, 1.23, 0.97], "O31": [9.84, 9.07, 9.24], "O32": [10.08, 5.34, 3.38], "O33": [4.79, 6.64, 4.02], "O34": [7.09, 9.92, 10.76], "O35": [3.82, 6.34, 9.24], "O36": [3.52, 3.52, 7.54], "O37": [9.29, 3.31, 8.1], "O38": [1.39, 9.42, 11.23], "O39": [9.79, 8.13, 3.26], "O40": [4.58, 4.26, 5.17], "O41": [9.6, 5.67, 9.81], "O42": [1.33, 4.12, 9.21], "O43": [6.87, 3.57, 4.03], "O44": [8.33, 0.29, 7.45], "O45": [0.33, 1.56, 7.42], "O46": [2.93, 1.9, 1.26], "O47": [1.66, 6.07, 0.93], "O48": [4.3, 7.04, 1.15], "O49": [4.81, 9.42, 4.46], "O50": [6.53, 3.07, 7.01], "O51": [3.78, 11.0, 7.17], "O52": [2.11, 4.25, 3.4], "O53": [8.77, 2.26, 5.42], "O54": [2.21, -0.34, 2.62], "O55": [9.93, 10.03, 1.48], "O56": [2.04, 1.89, 5.3], "O57": [8.43, 5.36, 6.09], "O58": [6.29, 0.52, 5.81], "O59": [7.02, 4.96, 10.36], "O60": [2.82, 0.84, 9.75], "O61": [5.72, 6.28, 7.21], "O62": [6.14, 7.41, 10.08], "O63": [4.22, 3.69, 10.53], "O64": [6.76, 8.94, 2.45], "O65": [2.45, 5.96, 6.43], "O66": [1.06, 6.87, 9.0], "O67": [7.18, 8.17, 5.47], "O68": [4.83, 4.52, 2.15], "O69": [5.95, 9.24, 7.88], "O70": [6.26, 1.79, 1.43], "O71": [7.18, 6.3, 3.23], "O72": [4.48, 1.68, 3.42], "O73": [1.47, 9.47, 5.53], "O74": [0.13, 1.08, 10.25], "O75": [8.47, 7.42, 11.72], "O76": [7.66, 0.65, 3.5], "O77": [-0.36, 7.47, 6.56], "O78": [9.75, 10.63, 5.23], "O79": [3.97, 8.96, 9.68], "O80": [1.44, 9.65, 8.36], "O81": [11.18, 1.84, 2.84], "O82": [5.44, 1.08, 9.13], "O83": [4.58, 10.18, 1.33], "O84": [0.31, 4.06, 5.92], "O85": [2.0, 7.68, 3.3], "O86": [8.15, 7.33, 8.29], "O87": [9.11, 3.06, 1.6], "O88": [3.84, 8.24, 6.88], "O89": [8.72, 1.49, -0.64], "O90": [0.32, 3.55, 0.58], "Zn91": [0.23, 3.51, 7.78], "Zn92": [1.79, 2.4, -0.31], "Zn93": [9.68, 1.3, 8.42], "Zn94": [5.19, 4.44, 7.19], "Zn95": [7.72, 2.47, 2.73], "Zn96": [6.65, 0.99, 10.67], "Zn97": [2.66, 5.19, 8.29], "Zn98": [6.65, 1.21, 7.69], "Zn99": [10.31, 8.85, 5.02], "Zn100": [5.57, 8.6, 0.63], "Zn101": [4.0, 2.49, 9.1], "Zn102": [2.89, 9.17, 4.14], "Zn103": [4.2, 6.64, 5.83], "Zn104": [10.15, 7.34, 8.29], "Mg105": [10.29, 5.62, 5.32]}}, "gap_in_hse06_ev": 2.77, "gap_in_r2scan_ev": 1.57, "levels": [{"charges": "+1/0", "above_valence_edge_in_hse06_ev": 0.49, "below_conduction_edge_in_hse06_ev": 2.28, "above_valence_edge_in_r2scan_ev": -0.13, "notes_on_hse06": ["Here a carrier lies mainly on the film's atoms beyond the defect's first neighbours at charge +1, in a trap that the film has anyway or that the defect made."]}, {"charges": "0/−1", "above_valence_edge_in_hse06_ev": null, "below_conduction_edge_in_hse06_ev": null, "notes_on_hse06": ["Here there is no value, as a carrier is spread over the cell at charge −1."]}], "states_in_hse06": [{"charge": "+1", "unpaired_electrons": 1, "carriers": "some trapped elsewhere in the film", "lowest_of_the_charges_tried_at_fermi_levels": "below 0.49 eV", "formation_energy_in_r2scan_ev": -2.45, "correction_included_in_hse06_ev": 0.15, "bonds_of_the_added_Mg": "O at 1.97, O at 1.98, O at 2.00, O at 2.01 Å", "atoms_with_most_spin": [{"atom": "O78", "spin": 0.81, "from_the_added_atom_angstrom": 5.0, "bonds": "Ga at 1.92, Zn at 1.98, In at 2.45 Å"}, {"atom": "O76", "spin": 0.13, "from_the_added_atom_angstrom": 5.9, "bonds": "Ga at 1.89, Zn at 2.03, In at 2.11 Å"}], "other_minima": [{"uncorrected_energy_over_this_in_hse06_ev": 0.19, "unpaired_electrons": 1}], "unpaired_electrons_tried_in_either_method": [1], "starts": {"HSE06": 4, "r²SCAN": 15}, "largest_force_ev_per_angstrom": 0.039, "relaxed_positions_of_atoms_that_moved_over_0.15_angstrom": {"Ga3": [8.06, 0.56, 5.43], "In20": [1.63, 8.01, 6.93], "O45": [0.23, 1.47, 7.29], "O67": [7.52, 8.07, 5.36], "O73": [1.63, 9.57, 5.49], "O78": [9.56, 10.53, 5.14], "Zn99": [9.52, 8.55, 5.04]}}, {"charge": "0", "unpaired_electrons": 0, "lowest_of_the_charges_tried_at_fermi_levels": "above 0.49 eV", "formation_energy_in_r2scan_ev": -2.58, "bonds_of_the_added_Mg": "O at 1.98, O at 1.99, O at 2.00, O at 2.00 Å", "unpaired_electrons_tried_in_either_method": [0], "starts": {"HSE06": 1, "r²SCAN": 6}, "largest_force_ev_per_angstrom": 0.046}, {"charge": "−1", "unpaired_electrons": 1, "carriers": "some spread over the cell", "bonds_of_the_added_Mg": "O at 1.97, O at 1.99, O at 2.00, O at 2.00 Å", "atoms_with_most_spin": [{"atom": "In27", "spin": 0.03, "from_the_added_atom_angstrom": 4.7, "bonds": "O at 2.08, O at 2.13, O at 2.16, O at 2.20, O at 2.25 Å"}], "unpaired_electrons_tried_in_either_method": [1], "starts": {"HSE06": 2, "r²SCAN": 12}, "largest_force_ev_per_angstrom": 0.026}]}